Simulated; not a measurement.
{"material": "amorphous Si₀.₉Hf₀.₁O₂ on Ge", "family": "amorphous insulators on silicon, germanium and other cubic channels", "design": {"channel": "Ge", "host": "Si", "guest": "Hf", "share": 0.1, "nitrogen": 0}, "what": "one cell of amorphous Si₀.₉Hf₀.₁O₂", "formula": "Hf4O76Si34", "method": "Quenched from the melt with the learned potential PET-MAD, which also gave the vibrations, and relaxed with its cell in r²SCAN (our DFT code). The gap with vibrations is from one snapshot, so its difference from the gap at rest is noisy. A gap is at Γ. It passes over one filled level for every 20 anions, and up to as many empty ones that are spread over fewer than ten atoms. The optical permittivity is from r²SCAN in VASP.", "check_against_measurements": {"summary": "This method failed its check, against internal photoemission from one group on 12 channels and photoemission from seven groups on silicon. Between channels, a change in the insulator's conduction edge over the channel's valence edge was 0.68 eV off (root mean square), where 0.5 was allowed and predicting no change gives 0.70. A change of insulator was 0.69 eV off for electrons, against 0.64, and 0.87 for holes, against 0.92. Without silica, both were about twice as far off as predicting no change. Against internal photoemission, the conduction edges of insulators other than silica lay 0.5 eV too low on silicon, on average, and 0.5 eV too high on germanium. Barriers for holes were 0.7 eV too high on average, and Al₂O₃'s and HfO₂'s on silicon 0.9 to 2.3 eV too high. Nine of the alloy channels weren't compared, SiGe among them. The channel's gap, which the barrier for electrons subtracts, is unchecked, as are the density, the permittivity and the bonds.", "properties": {}}, "caveats": ["By our own rule, a cell is partly crystallised if its cations' strongest Bragg peak is over half a perfect crystal's. Glassy ones have 0.15 to 0.4 of it, and some lie between.", "The hybrid's gaps of these glasses can miss those of real films by about 2 eV either way. Silica's is 9.9 eV against a measured 8.9 (Afanas'ev and Stesmans, 2000)."], "quench_ps": 13.8, "partly_crystallised": false, "density_g_cm3": 2.976, "optical_permittivity_zz": 2.368, "gap_ev": {"r2scan": 5.669, "hse06": 6.816, "dielectric_dependent_pbe0": 9.353, "dielectric_dependent_pbe0_with_vibrations": 9.109}, "cations": {"Hf": {"anions_around": 5.75, "median_bond_angstrom": 2.044}, "Si": {"anions_around": 4.0, "median_bond_angstrom": 1.623}}, "largest_force_left_ev_angstrom": 0.038, "structure_from_learned_potential": {"lattice_angstrom": [[11.798, 0.0, 0.0], [0.0, 11.798, 0.0], [0.0, 0.0, 11.798]], "sites_fractional": [["O", 0.7986, 0.6619, 0.4208], ["O", 0.8845, 0.2769, 0.4479], ["O", 0.9852, 0.6221, 0.9597], ["Si", 0.5331, 0.7965, 0.3545], ["Si", 0.1199, 0.1025, 0.8055], ["O", 0.1554, 0.5998, 0.5787], ["O", 0.7992, 0.1779, 0.2714], ["Si", 0.1496, 0.8619, 0.2198], ["Si", 0.9268, 0.9659, 0.5191], ["O", 0.4121, 0.3362, 0.1346], ["Si", 0.0012, 0.5142, 0.8743], ["O", 0.1697, 0.1031, 0.4626], ["O", 0.8586, 0.7726, 0.0729], ["Si", 0.169, 0.1825, 0.5772], ["Si", 0.4652, 0.8309, 0.9273], ["Si", 0.6694, 0.4797, 0.1582], ["Si", 0.6603, 0.7206, 0.8343], ["O", 0.0549, 0.9193, 0.5125], ["Si", 0.123, 0.6397, 0.7044], ["O", 0.5403, 0.2341, 0.6108], ["O", 0.2698, 0.2748, 0.5728], ["O", 0.4238, 0.8464, 0.4172], ["Si", 0.5362, 0.4927, 0.7867], ["Si", 0.2698, 0.0861, 0.1684], ["O", 0.0142, 0.8685, 0.2051], ["O", 0.4082, 0.8663, 0.0477], ["O", 0.1085, 0.4294, 0.8934], ["Hf", 0.4541, 0.5179, 0.3354], ["O", 0.8955, 0.0535, 0.418], ["Si", 0.9349, 0.1646, 0.6745], ["O", 0.5582, 0.0135, 0.07], ["O", 0.2176, 0.2019, 0.2307], ["O", 0.6822, 0.1788, 0.0899], ["O", 0.4412, 0.4718, 0.6867], ["O", 0.1273, 0.9738, 0.8495], ["Si", 0.9768, 0.3651, 0.3948], ["Si", 0.5843, 0.1175, 0.5508], ["O", 0.1833, 0.7277, 0.1904], ["O", 0.7551, 0.278, 0.9052], ["O", 0.8441, 0.858, 0.5125], ["O", 0.959, 0.8326, 0.8845], ["O", 0.679, 0.3584, 0.222], ["O", 0.6935, 0.1413, 0.4694], ["Si", 0.8041, 0.378, 0.9778], ["O", 0.0321, 0.303, 0.2854], ["O", 0.4819, 0.4971, 0.9145], ["O", 0.664, 0.83, 0.7482], ["O", 0.1918, 0.898, 0.3459], ["O", 0.19, 0.9747, 0.1468], ["O", 0.3793, 0.7435, 0.8677], ["Si", 0.601, 0.1216, 0.9976], ["Si", 0.1743, 0.9645, 0.4646], ["O", 0.3867, 0.0263, 0.2181], ["O", 0.4912, 0.9357, 0.8405], ["O", 0.5835, 0.7605, 0.9428], ["O", 0.8911, 0.4391, 0.8939], ["O", 0.188, 0.1004, 0.6866], ["O", 0.3116, 0.1384, 0.0481], ["O", 0.1067, 0.2924, 0.0669], ["Hf", 0.6767, 0.2296, 0.7699], ["Si", 0.9069, 0.7858, 0.1995], ["O", 0.7103, 0.4699, 0.0273], ["Hf", 0.4174, 0.3604, 0.5663], ["O", 0.4986, 0.2128, 0.9659], ["O", 0.0374, 0.2245, 0.5994], ["O", 0.1701, 0.776, 0.9309], ["O", 0.8999, 0.4716, 0.3576], ["O", 0.6047, 0.6124, 0.7709], ["O", 0.2813, 0.9374, 0.5459], ["O", 0.1761, 0.2033, 0.8779], ["O", 0.7428, 0.5704, 0.2282], ["O", 0.5247, 0.6604, 0.365], ["Si", 0.2014, 0.5931, 0.2324], ["Si", 0.7565, 0.2562, 0.1705], ["Si", 0.8155, 0.1642, 0.4055], ["Si", 0.5687, 0.9264, 0.7255], ["O", 0.8163, 0.2298, 0.6782], ["O", 0.5091, 0.396, 0.4311], ["Si", 0.4711, 0.9419, 0.1458], ["Si", 0.1772, 0.5196, 0.4698], ["O", 0.3117, 0.4814, 0.4582], ["Si", 0.3858, 0.2515, 0.0309], ["O", 0.4797, 0.8799, 0.6314], ["Si", 0.8468, 0.5874, 0.3156], ["O", 0.8119, 0.8365, 0.2845], ["O", 0.1665, 0.4561, 0.1962], ["O", 0.3375, 0.5709, 0.22], ["Si", 0.4154, 0.9308, 0.5231], ["O", 0.9891, 0.1445, 0.7991], ["O", 0.2267, 0.61, 0.7891], ["Si", 0.0889, 0.843, 0.8428], ["O", 0.8541, 0.3205, 0.0952], ["O", 0.6182, 0.3858, 0.7724], ["O", 0.1561, 0.601, 0.3613], ["O", 0.6446, 0.8332, 0.4252], ["O", 0.5372, 0.5191, 0.1704], ["O", 0.7863, 0.6907, 0.8777], ["O", 0.0837, 0.4162, 0.468], ["Si", 0.8966, 0.7289, 0.9489], ["O", 0.9417, 0.6608, 0.2477], ["O", 0.0136, 0.5662, 0.7474], ["O", 0.651, 0.0942, 0.8753], ["Si", 0.1362, 0.316, 0.1984], ["Si", 0.2637, 0.6795, 0.902], ["Hf", 0.3995, 0.4915, 0.0558], ["O", 0.3046, 0.348, 0.962], ["O", 0.0992, 0.776, 0.7203], ["O", 0.2764, 0.5946, 0.0073], ["Si", 0.7755, 0.7976, 0.412], ["O", 0.9093, 0.0349, 0.6342], ["O", 0.6226, 0.0425, 0.6647], ["O", 0.4793, 0.0511, 0.4915], ["O", 0.5341, 0.8526, 0.2292], ["Si", 0.1668, 0.3193, 0.9471]]}, "structure_after_r2scan": {"lattice_angstrom": [[12.017, 0.116, 0.306], [0.116, 11.061, -0.235], [0.306, -0.235, 12.125]], "sites_fractional": [["O", 0.8228, 0.6642, 0.4128], ["O", 0.8759, 0.3009, 0.4602], ["O", 0.9673, 0.6261, 0.9528], ["Si", 0.5322, 0.7598, 0.3545], ["Si", 0.13, 0.112, 0.8017], ["O", 0.1672, 0.5861, 0.5799], ["O", 0.7792, 0.2045, 0.2954], ["Si", 0.1413, 0.8675, 0.2125], ["Si", 0.9229, 0.9734, 0.5193], ["O", 0.4243, 0.3505, 0.1516], ["Si", 0.013, 0.5045, 0.8847], ["O", 0.1626, 0.1155, 0.4652], ["O", 0.8497, 0.7961, 0.0694], ["Si", 0.1607, 0.2003, 0.579], ["Si", 0.459, 0.8346, 0.9267], ["Si", 0.673, 0.5077, 0.1454], ["Si", 0.6589, 0.7191, 0.8238], ["O", 0.0483, 0.9177, 0.499], ["Si", 0.1331, 0.6222, 0.7063], ["O", 0.4877, 0.2304, 0.5935], ["O", 0.2485, 0.3063, 0.5752], ["O", 0.4277, 0.8053, 0.4346], ["Si", 0.5386, 0.4817, 0.7712], ["Si", 0.2792, 0.0789, 0.1733], ["O", 0.0098, 0.8855, 0.1957], ["O", 0.4091, 0.8535, 0.0535], ["O", 0.1277, 0.4432, 0.9262], ["Hf", 0.4489, 0.4708, 0.3006], ["O", 0.8906, 0.0711, 0.4293], ["Si", 0.9411, 0.1732, 0.6878], ["O", 0.5646, 0.9926, 0.0855], ["O", 0.2293, 0.2032, 0.2387], ["O", 0.6991, 0.1537, 0.1092], ["O", 0.454, 0.4839, 0.6707], ["O", 0.1375, 0.9755, 0.8391], ["Si", 0.9713, 0.3675, 0.3858], ["Si", 0.5681, 0.1201, 0.5544], ["O", 0.1727, 0.7251, 0.183], ["O", 0.7383, 0.2912, 0.9261], ["O", 0.8274, 0.8733, 0.5104], ["O", 0.9573, 0.8498, 0.8857], ["O", 0.6619, 0.3747, 0.201], ["O", 0.687, 0.1564, 0.4934], ["Si", 0.8186, 0.3771, 0.9897], ["O", 0.0305, 0.2792, 0.2884], ["O", 0.4806, 0.4972, 0.8961], ["O", 0.6431, 0.8278, 0.7369], ["O", 0.1842, 0.9086, 0.333], ["O", 0.1952, 0.9736, 0.1378], ["O", 0.3713, 0.759, 0.858], ["Si", 0.6179, 0.1026, 0.0184], ["Si", 0.1688, 0.968, 0.4567], ["O", 0.3856, 0.0129, 0.2272], ["O", 0.4836, 0.9513, 0.8507], ["O", 0.573, 0.7536, 0.9295], ["O", 0.9211, 0.4041, 0.9054], ["O", 0.189, 0.113, 0.6796], ["O", 0.3326, 0.1318, 0.06], ["O", 0.1203, 0.278, 0.0762], ["Hf", 0.6864, 0.2098, 0.7958], ["Si", 0.9021, 0.8022, 0.1898], ["O", 0.7475, 0.5002, 0.0303], ["Hf", 0.4023, 0.3734, 0.552], ["O", 0.5222, 0.2089, 0.9939], ["O", 0.0306, 0.2424, 0.6082], ["O", 0.1584, 0.7707, 0.9257], ["O", 0.9014, 0.4624, 0.318], ["O", 0.6284, 0.5917, 0.7643], ["O", 0.2766, 0.9365, 0.5266], ["O", 0.1936, 0.2076, 0.8782], ["O", 0.736, 0.5917, 0.2324], ["O", 0.5252, 0.6151, 0.3488], ["Si", 0.2022, 0.5959, 0.2376], ["Si", 0.751, 0.2602, 0.1805], ["Si", 0.8037, 0.1838, 0.4225], ["Si", 0.5465, 0.9309, 0.7283], ["O", 0.8208, 0.2361, 0.7044], ["O", 0.4952, 0.3658, 0.4122], ["Si", 0.4725, 0.92, 0.1553], ["Si", 0.1767, 0.5215, 0.4582], ["O", 0.3054, 0.4713, 0.4283], ["Si", 0.4043, 0.2513, 0.0521], ["O", 0.4523, 0.8877, 0.6449], ["Si", 0.8508, 0.5915, 0.2966], ["O", 0.8129, 0.8525, 0.2868], ["O", 0.1585, 0.4545, 0.2103], ["O", 0.3349, 0.5718, 0.2119], ["Si", 0.4104, 0.916, 0.5233], ["O", 0.0008, 0.1573, 0.8037], ["O", 0.2383, 0.6014, 0.7824], ["Si", 0.0856, 0.8434, 0.8405], ["O", 0.8534, 0.315, 0.1045], ["O", 0.5981, 0.3497, 0.7624], ["O", 0.1601, 0.6218, 0.3659], ["O", 0.6415, 0.8062, 0.4159], ["O", 0.5452, 0.5485, 0.1331], ["O", 0.7824, 0.7149, 0.8699], ["O", 0.0726, 0.4282, 0.451], ["Si", 0.886, 0.7454, 0.9448], ["O", 0.9391, 0.6654, 0.221], ["O", 0.0348, 0.5364, 0.756], ["O", 0.6723, 0.068, 0.8981], ["Si", 0.1357, 0.3072, 0.2065], ["Si", 0.2642, 0.6819, 0.8927], ["Hf", 0.4104, 0.5098, 0.0427], ["O", 0.3202, 0.3464, 0.9856], ["O", 0.0957, 0.7651, 0.7225], ["O", 0.2867, 0.6073, 0.9997], ["Si", 0.7749, 0.8018, 0.4077], ["O", 0.9181, 0.0362, 0.6411], ["O", 0.6003, 0.0575, 0.6765], ["O", 0.4942, 0.0246, 0.4851], ["O", 0.5243, 0.8239, 0.2359], ["Si", 0.1845, 0.3202, 0.9646]]}, "run_times": ["r²SCAN and HSE06 on the channel's crystal in our DFT code (8 atoms): 44 s on 16 vCPUs (Intel Xeon).", "melt, quench and vibrations of the glass with PET-MAD, 6 runs (114 atoms): 2,569 to 2,647 s each on 4 vCPUs (AMD EPYC).", "r²SCAN relaxation of the glass in our DFT code, 6 runs (114 atoms): 123 to 323 s each on 16 vCPUs (AMD EPYC, Intel Xeon).", "levels of the glass in our DFT code, once with HSE06 and twice with dielectric-dependent PBE0, 6 runs (114 atoms): 223 to 369 s each on 16 vCPUs (AMD EPYC, Intel Xeon).", "melt and quench of the insulator on the channel with PET-MAD, 10 runs (245 atoms): 665 to 1,480 s each on 16 vCPUs (AMD EPYC, Intel Xeon).", "r²SCAN relaxation of the stack in our DFT code, 10 runs (245 atoms): 317 to 953 s each on 16 vCPUs (AMD EPYC, Intel Xeon)."]}